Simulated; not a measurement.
{"formula": "BaSrMgAsP", "space_group": "Cmc2_1", "property": "large polarons", "method": {"name": "r²SCAN+rVV10, by Fröhlich's model and Feynman's solution of it, from the band masses, the Born charges and the vibrations at Γ, with the response to a field in r²SCAN", "program": "dft", "known_error": "In our tests on six simple semiconductors and halides, the electrons' coupling lay within 20% of the value that follows from measurements in five (listed by Devreese, arXiv:cond-mat/0004497) and was half of it in CuCl (whose measured phonon we took from memory), and holes, edges of d or f bands and compounds of Pb, Bi or Po weren't tested."}, "notes": ["Spin–orbit coupling is left out. Where an edge is made of the levels of As, other than s levels, it can change that carrier's mass severalfold, and the other values change with the mass.", "Masses are in electron masses, at the polar phonons' energy from each band edge, and α is the Fröhlich coupling. The model leaves out short-range forces, which can trap a carrier whatever its α.", "Here k is in the reciprocal vectors of the cell that is given.", "The remaining notes are on the crystal's structure and ground state.", "The gap in r²SCAN+rVV10 is typically 20 to 30% too narrow, by our tests."], "caution": "Some of these results are doubtful; see the notes after them.", "values": {"electron_frohlich_coupling": 0.999, "electron_polaron_binding_meV": 28, "electron_polaron_mass_m_e": 0.45, "hole_frohlich_coupling": 1.22, "hole_polaron_binding_meV": 34, "hole_polaron_mass_m_e": 0.72, "mean_longitudinal_polar_phonon_meV": 28}, "structure": {"cell": {"a": 4.484, "b": 17.455, "c": 7.426}, "sites": [["Ba", "4a", 0, 0.1996, 0], ["Sr", "4a", 0, 0.0311, 0.3045], ["Mg", "4a", 0, 0.409, 0.155], ["As", "4a", 0, 0.1649, 0.5683], ["P", "4a", 0, 0.4462, 0.5091]], "relaxed_in": "r²SCAN+rVV10", "starting_structure": "a calculated one from the Open Quantum Materials Database"}, "ground_state": {"method": "r²SCAN+rVV10", "program": "dft", "energy_above_hull_meV_per_atom": 3, "magnetic_order": "none"}, "notes_on_the_results": {"notes": ["ε∞ is 7.50 and ε₀ is 15.2, and 1/ε∞ − 1/ε₀, as a mean over directions, is 0.0676. The longitudinal polar modes that screen most lie between 17 and 38 meV.", "Electrons, at the zone-boundary point k = (0, 1, 0): the conductivity mass is 0.36, and α uses ⟨√m⟩² = 0.42. Summed over the polar modes, α is 1.00, and with a mean phonon of 27 meV the length √(ħ/2mω) is 18.1 Å. The polaron is bound by 27.8 meV, and its mass is 0.45. With the band's anisotropy, the coupling is taken to add to the polaron's mass as α = 1.18 would in a round band. By direction and band, the masses run from about 0.18 to 0.83 or more, so one mass stands for them only roughly.", "Holes, at Γ: the conductivity mass is 0.54, and α uses ⟨√m⟩² = 0.64. Summed over the polar modes, α is 1.22, and with a mean phonon of 28 meV the length √(ħ/2mω) is 14.6 Å. The polaron is bound by 34.4 meV, and its mass is 0.72. With the band's anisotropy, the coupling is taken to add to the polaron's mass as α = 1.58 would in a round band. By direction and band, the masses run from about 0.22 to 1.4 or more, so one mass stands for them only roughly.", "With so narrow a calculated gap, ε∞ and a light band's mass can be far off, and the polarons' values with them."]}, "run_times": {"this_property": ["r²SCAN+rVV10 finite-difference Γ-point phonons with their ground state (10 atoms, 120 k-points): 3.0 min on 16 vCPUs (Intel Xeon).", "r²SCAN DFPT permittivity and Born charges with their ground state (10 atoms, 120 k-points, further k-points of its own for the field's response): 97 s on 16 vCPUs (Intel Xeon).", "r²SCAN+rVV10 single point with band energies, 2 runs (10 atoms, 36 k-points, bands at 56 k-points): 9 to 15 s each on 16 vCPUs.", "r²SCAN+rVV10 single point with band energies, 3 runs (10 atoms, 36 k-points): from 6 s (bands at 6 k-points) to 7 s (bands at 10 k-points) on 4 vCPUs (AMD EPYC), summing to 19 s.", "Together these used 81 vCPU-minutes."]}}